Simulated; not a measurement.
{"material": "HfMo₂ on AlGaAs₂(001)", "family": "metallic compounds on III–V and II–VI semiconductors", "design": {"semiconductor": "AlGaAs2", "face": "(001)", "contact": "HfMo2"}, "name": "HfMo₂ on AlGaAs₂(001)", "semiconductor": "AlGaAs2", "semiconductor_face": "(001)", "contact": "HfMo2", "contact_structure": "relaxed from COD 1522747", "contact_space_group": "Fd-3m", "spin": "none, so any magnetic order is left out", "terminating_element": null, "segregated_element": null, "method": "Periodic cells of alternating semiconductor and contact, each with two interfaces and its own orientation of the contact, which takes the strain. The learned potential PET-MAD chose each cell's endings and arrangement. Our DFT code then relaxed all but the semiconductor's middle in r²SCAN (PAW, 480 eV). A barrier joins r²SCAN's Fermi level to the bulk's HSE06 band edges through the electrostatic potential in that middle, with spin–orbit coupling in the valence edge. It and the interface energy are means of the cell's two interfaces. The interface energy is against the bulk semiconductor and the strained contact, whose strain energy is the learned potential's, at the chemical potentials given, which are in the middle of any range that is left free, and against the pure element for any added atoms. That with no reservoir has each cell at the potentials that favour it least, of those that the two crystals allow with the difference between the two mixed elements held as given. A relaxation has settled once its forces are under 0.12 eV/Å and the next step promises under 0.03 eV, or once they are under 0.35 eV/Å and two steps have gained under 0.03 eV.", "check_against_measurements": {"summary": "This method failed its comparison with measurements on such contacts. Against 47 published barriers of cleanly laid contacts on III–V crystals, nearly all pure metals and two on an antimony-covered face, it was 0.30 eV off (root mean square), and 0.19 eV too low on average. The difference between two contacts on one crystal was 0.22 eV off, which is worse than the 0.17 eV of predicting none, though the difference between two semiconductors under one metal did beat that. These compounds, the ordered alloys and interface energies are unchecked. So these values are this method's, and aren't known to be a real contact's.", "properties": {}}, "notes": ["arsenic's chemical potential is against its layers as r²SCAN relaxed them, which lie much further apart than in grey arsenic", "every interface is clean and at 0 K; the search lets the outer 3 to 4 Å of each crystal mix, which for a reactive metal can take up most or all of the contact, as that may be only 11 Å thick", "the search is short and can miss the lowest arrangement, and the barriers have no image lowering or band bending", "the k-mesh is shifted to leave out the zone's centre, so states at a band's very edge aren't sampled; a negative barrier means that the Fermi level lies in the band, and its size is rough", "VASP supplied the band edges' small steps from the k-mesh to the true extrema, and the spin–orbit shift", "the two mixed elements' chemical potentials differ as the energies of formation of AlAs and GaAs do, or as nearly as the contact allows", "AlGaAs₂ is an ordered crystal, which stands for the alloy with equal parts", "a parent compound's calculated gap is 0.2 to 0.4 eV too narrow, so this crystal's is probably narrower than the real alloy's"], "caution": "Some of these results are doubtful; see the notes after them.", "electron_barrier_eV": 0.73, "hole_barrier_eV": 1.01, "hse06_band_gap_eV": 1.74, "interface_energy_J_per_m2": 0.45, "interface_energy_with_no_reservoir_J_per_m2": 0.84, "values_are": "means over the cells", "cells_without_a_result": 0, "barrier_standard_error_eV": 0.15, "barrier_standard_error_is": "from the difference between a cell's two interfaces", "chemical_potentials_against_the_elements_eV": {"Al": -0.79, "Ga": -0.45, "As": -0.45, "Hf": -0.25, "Mo": -0.13}, "cells": [{"contact_face": "(311)", "contact_strains_percent": [6.4, -3.8], "area_angstrom2": 48.4, "formula": "Al11As27Ga12Hf14Mo22", "electron_barrier_eV": 0.76, "hole_barrier_eV": 0.98, "interface_energy_J_per_m2": 0.44, "rough_electron_barriers_at_the_semiconductors_upper_and_lower_faces_from_the_field_in_its_middle_eV": [0.84, 0.68], "k_mesh": [6, 4, 1], "largest_force_eV_per_angstrom": 0.081, "relaxation_settled": true, "thickest_mixed_layer_angstrom": 2.4, "contact_atoms": 36, "contact_atoms_over_3.6_angstrom_from_the_semiconductors": 19, "structure_from_the_learned_potential": {"lattice_angstrom": [[4.015, 4.015, 0.0], [-8.029, 4.015, 0.0], [-1.373, 2.98, 36.607]], "species": ["Hf", "Mo", "Mo", "Mo", "Hf", "Mo", "Hf", "Mo", "Hf", "Mo", "Mo", "As", "As", "As", "Al", "Al", "Hf", "As", "As", "As", "Ga", "Ga", "Ga", "As", "As", "As", "Al", "Al", "Al", "As", "As", "As", "Ga", "Ga", "Ga", "As", "As", "As", "Al", "Al", "Al", "As", "As", "As", "Ga", "Ga", "Ga", "As", "As", "As", "Al", "Al", "Al", "As", "As", "As", "Ga", "Ga", "Ga", "As", "Hf", "As", "Mo", "Hf", "Mo", "As", "Hf", "Mo", "Hf", "Mo", "Mo", "Mo", "Hf", "Mo", "Hf", "Mo", "Mo", "Mo", "Hf", "Mo", "Hf", "Mo", "Mo", "Mo", "Hf", "Mo"], "cartesian_positions_angstrom": [[-2.574, 2.001, -15.257], [2.377, 3.051, -14.939], [0.364, 1.035, -14.908], [-1.617, 5.109, -14.867], [-4.734, 4.176, -14.588], [-0.047, 3.438, -13.941], [-3.22, 6.641, -12.958], [1.515, 1.773, -12.667], [-1.64, 0.865, -12.66], [-0.334, 5.931, -12.586], [-2.26, 3.756, -12.399], [-4.635, 4.391, -11.726], [0.234, 3.679, -11.39], [0.101, 0.282, -10.962], [-2.104, 5.35, -10.242], [-1.99, 2.414, -10.055], [-5.981, 4.216, -9.357], [-0.057, 6.07, -8.667], [-4.004, 5.992, -8.6], [0.059, 2.045, -8.551], [0.018, 4.048, -7.141], [-0.096, 0.058, -7.086], [-3.924, 4.037, -7.054], [-6.029, 4.018, -5.712], [1.974, 4.021, -5.654], [-1.952, 4.008, -5.66], [-2.007, 6.022, -4.256], [2.007, 2.007, -4.256], [-2.007, 2.007, -4.256], [0.0, 6.022, -2.844], [-4.015, 6.022, -2.844], [0.0, 2.007, -2.844], [-4.015, 4.015, -1.422], [0.0, 0.0, -1.422], [0.0, 4.015, -1.422], [-6.022, 4.015, 0.0], [2.007, 4.015, 0.0], [-2.007, 4.015, 0.0], [-2.007, 6.022, 1.411], [2.007, 2.007, 1.411], [-2.007, 2.007, 1.411], [0.0, 6.022, 2.822], [-4.015, 6.022, 2.822], [0.0, 2.007, 2.822], [-4.015, 4.015, 4.245], [0.0, 0.0, 4.245], [0.0, 4.015, 4.245], [-6.04, 4.026, 5.677], [2.0, 3.989, 5.678], [-1.979, 3.993, 5.686], [-1.95, 6.028, 7.051], [-1.962, 1.963, 7.085], [1.932, 2.005, 7.114], [-3.996, 5.938, 8.389], [-3.942, 2.265, 8.518], [-0.052, 2.188, 8.616], [-3.968, 8.006, 9.581], [-3.657, 4.266, 10.162], [-0.316, 5.13, 10.625], [1.926, 3.666, 10.792], [-1.624, 2.412, 11.055], [-6.212, 3.359, 11.296], [-2.143, 5.005, 12.484], [-5.076, 5.909, 12.554], [-3.995, 3.074, 12.626], [-0.096, 1.405, 12.936], [0.801, 4.26, 13.134], [-6.553, 3.467, 13.83], [-1.76, 2.784, 14.678], [3.195, 3.871, 14.952], [-0.84, 5.859, 14.931], [1.226, 1.874, 15.037], [-3.939, 4.958, 15.229], [0.829, 4.261, 16.1], [-6.486, 3.501, 16.909], [-1.562, 4.612, 17.163], [2.479, 2.595, 17.254], [-3.565, 2.608, 17.188], [-0.648, 1.704, 17.506], [-3.922, 4.968, 18.309], [0.813, 4.243, 19.181], [-6.302, 5.347, 19.454], [-2.296, 3.332, 19.441], [-4.299, 7.352, 19.466], [-1.385, 6.436, 19.688], [-0.624, 1.668, 20.62]]}, "structure_relaxed_in_r2scan": {"lattice_angstrom": [[4.015, 4.015, 0.0], [-8.029, 4.015, 0.0], [-1.353, 2.913, 36.639]], "species": ["Hf", "Mo", "Mo", "Mo", "Hf", "Mo", "Hf", "Mo", "Hf", "Mo", "Mo", "As", "As", "As", "Al", "Al", "Hf", "As", "As", "As", "Ga", "Ga", "Ga", "As", "As", "As", "Al", "Al", "Al", "As", "As", "As", "Ga", "Ga", "Ga", "As", "As", "As", "Al", "Al", "Al", "As", "As", "As", "Ga", "Ga", "Ga", "As", "As", "As", "Al", "Al", "Al", "As", "As", "As", "Ga", "Ga", "Ga", "As", "Hf", "As", "Mo", "Hf", "Mo", "As", "Hf", "Mo", "Hf", "Mo", "Mo", "Mo", "Hf", "Mo", "Hf", "Mo", "Mo", "Mo", "Hf", "Mo", "Hf", "Mo", "Mo", "Mo", "Hf", "Mo"], "cartesian_positions_angstrom": [[-2.549, 2.059, -15.275], [2.393, 3.092, -14.972], [0.386, 1.073, -14.946], [-1.586, 5.146, -14.886], [-4.712, 4.201, -14.621], [-0.027, 3.475, -13.913], [-3.16, 6.667, -12.986], [1.549, 1.81, -12.696], [-1.586, 0.89, -12.688], [-0.263, 5.917, -12.603], [-2.246, 3.778, -12.404], [-4.644, 4.353, -11.804], [0.296, 3.712, -11.346], [0.136, 0.275, -10.974], [-2.076, 5.35, -10.247], [-2.004, 2.357, -10.09], [-5.914, 4.256, -9.404], [-0.058, 6.068, -8.634], [-3.994, 6.006, -8.596], [0.05, 2.007, -8.533], [0.008, 4.016, -7.142], [-0.108, 0.039, -7.078], [-3.948, 4.038, -7.04], [-6.046, 4.014, -5.698], [1.957, 4.017, -5.643], [-1.965, 4.01, -5.657], [-2.007, 6.022, -4.256], [2.007, 2.007, -4.256], [-2.007, 2.007, -4.256], [0.0, 6.022, -2.844], [-4.015, 6.022, -2.844], [0.0, 2.007, -2.844], [-4.015, 4.015, -1.422], [0.0, 0.0, -1.422], [0.0, 4.015, -1.422], [-6.022, 4.015, 0.0], [2.007, 4.015, 0.0], [-2.007, 4.015, 0.0], [-2.007, 6.022, 1.411], [2.007, 2.007, 1.411], [-2.007, 2.007, 1.411], [0.0, 6.022, 2.822], [-4.015, 6.022, 2.822], [0.0, 2.007, 2.822], [-4.015, 4.015, 4.245], [0.0, 0.0, 4.245], [0.0, 4.015, 4.245], [-6.036, 4.029, 5.665], [2.0, 4.002, 5.664], [-1.982, 4.001, 5.674], [-1.932, 6.037, 7.059], [-1.965, 1.974, 7.091], [1.933, 2.013, 7.104], [-3.994, 5.962, 8.369], [-3.932, 2.299, 8.529], [-0.046, 2.224, 8.589], [-3.957, 8.046, 9.547], [-3.631, 4.33, 10.182], [-0.295, 5.082, 10.582], [1.968, 3.665, 10.795], [-1.653, 2.414, 11.082], [-6.242, 3.363, 11.283], [-2.155, 4.995, 12.439], [-5.107, 5.882, 12.553], [-4.01, 3.059, 12.601], [-0.092, 1.403, 12.931], [0.751, 4.254, 13.101], [-6.565, 3.448, 13.818], [-1.786, 2.788, 14.644], [3.167, 3.855, 14.958], [-0.871, 5.878, 14.902], [1.217, 1.882, 15.03], [-3.95, 4.953, 15.21], [0.817, 4.25, 16.075], [-6.483, 3.49, 16.887], [-1.554, 4.589, 17.166], [2.469, 2.584, 17.237], [-3.548, 2.586, 17.186], [-0.636, 1.689, 17.476], [-3.914, 4.956, 18.314], [0.847, 4.217, 19.181], [-6.281, 5.328, 19.455], [-2.269, 3.305, 19.431], [-4.273, 7.332, 19.461], [-1.365, 6.423, 19.697], [-0.6, 1.645, 20.608]]}}, {"contact_face": "(111)", "contact_strains_percent": [6.4, 2.4], "area_angstrom2": 80.6, "formula": "Al20As45Ga20Hf26Mo38", "electron_barrier_eV": 0.78, "hole_barrier_eV": 0.96, "interface_energy_J_per_m2": 0.45, "rough_electron_barriers_at_the_semiconductors_upper_and_lower_faces_from_the_field_in_its_middle_eV": [0.83, 0.73], "k_mesh": [6, 2, 1], "largest_force_eV_per_angstrom": 0.1, "relaxation_settled": true, "thickest_mixed_layer_angstrom": 2.2, "contact_atoms": 64, "contact_atoms_over_3.6_angstrom_from_the_semiconductors": 42, "structure_from_the_learned_potential": {"lattice_angstrom": [[4.015, 4.015, 0.0], [-12.044, 8.029, 0.0], [6.002, -2.405, 39.005]], "species": ["Mo", "Mo", "Mo", "Mo", "Mo", "Mo", "Mo", "Mo", "Mo", "Hf", "Hf", "Hf", "Mo", "Mo", "Mo", "Hf", "Hf", "Hf", "As", "As", "As", "As", "As", "Al", "Hf", "Al", "Al", "Al", "Al", "As", "As", "As", "As", "As", "Ga", "Ga", "Ga", "Ga", "Ga", "As", "As", "As", "As", "As", "Al", "Al", "Al", "Al", "Al", "As", "As", "As", "As", "As", "Ga", "Ga", "Ga", "Ga", "Ga", "As", "As", "As", "As", "As", "Al", "Al", "Al", "Al", "Al", "As", "As", "As", "As", "As", "Ga", "Ga", "Ga", "Ga", "Ga", "As", "As", "As", "As", "As", "Al", "Al", "Al", "Al", "Al", "As", "As", "As", "As", "As", "Ga", "Ga", "Ga", "Ga", "Hf", "Ga", "As", "As", "As", "As", "Hf", "Hf", "Hf", "Mo", "Mo", "As", "Hf", "Hf", "Hf", "Mo", "Mo", "Mo", "Mo", "Mo", "Mo", "Mo", "Mo", "Mo", "Hf", "Hf", "Hf", "Mo", "Mo", "Mo", "Hf", "Hf", "Hf", "Mo", "Mo", "Mo", "Mo", "Mo", "Mo", "Mo", "Mo", "Mo", "Hf", "Hf", "Hf", "Mo", "Mo", "Mo", "Hf", "Hf", "Hf"], "cartesian_positions_angstrom": [[-8.212, 9.99, -15.403], [-4.36, 3.858, -15.368], [-4.986, 6.575, -15.375], [1.124, 2.595, -15.36], [0.359, 5.191, -15.333], [-5.607, 9.266, -15.376], [-10.238, 7.99, -15.366], [-2.988, 8.558, -15.353], [-1.667, 3.186, -15.317], [-7.653, 7.225, -13.917], [-2.411, 5.793, -13.804], [-0.758, 0.645, -13.766], [-0.163, 3.662, -13.286], [-5.58, 5.047, -13.278], [-6.559, 10.529, -13.281], [-9.636, 9.677, -12.923], [-3.391, 2.672, -12.898], [-4.631, 8.107, -12.814], [-7.301, 8.669, -11.65], [1.695, 4.064, -11.551], [-2.134, 7.391, -11.453], [-11.114, 8.198, -11.333], [-1.744, 4.069, -11.258], [-6.913, 6.225, -11.224], [-4.106, 5.398, -11.072], [-6.274, 10.249, -10.034], [-1.953, 1.929, -9.945], [1.935, 2.054, -9.949], [-1.816, 5.907, -9.475], [-8.08, 6.055, -8.896], [-0.009, 2.016, -8.478], [-4.078, 5.965, -8.477], [-8.14, 10.076, -8.489], [0.225, 6.034, -8.315], [-4.046, 8.107, -7.255], [-8.036, 7.982, -7.225], [-8.026, 12.041, -7.052], [0.022, 3.972, -7.004], [-4.003, 4.059, -6.952], [-9.996, 8.01, -5.7], [-2.079, 8.044, -5.7], [-6.03, 8.031, -5.758], [2.03, 4.01, -5.629], [-1.981, 4.022, -5.613], [-6.022, 10.037, -4.256], [-2.007, 6.022, -4.256], [-6.022, 6.022, -4.256], [-10.037, 10.037, -4.256], [-2.007, 2.007, -4.256], [-8.029, 6.022, -2.844], [0.0, 6.022, -2.844], [-4.015, 6.022, -2.844], [-8.029, 10.037, -2.844], [0.0, 2.007, -2.844], [-8.029, 8.029, -1.422], [-4.015, 4.015, -1.422], [-4.015, 8.029, -1.422], [0.0, 0.0, -1.422], [0.0, 4.015, -1.422], [-10.037, 8.029, 0.0], [-2.007, 8.029, 0.0], [-6.022, 8.029, 0.0], [2.007, 4.015, 0.0], [-2.007, 4.015, 0.0], [-6.022, 10.037, 1.411], [-2.007, 6.022, 1.411], [-6.022, 6.022, 1.411], [-10.037, 10.037, 1.411], [-2.007, 2.007, 1.411], [-8.029, 6.022, 2.822], [0.0, 6.022, 2.822], [-4.015, 6.022, 2.822], [-8.029, 10.037, 2.822], [0.0, 2.007, 2.822], [-8.029, 8.029, 4.245], [-4.015, 4.015, 4.245], [-4.015, 8.029, 4.245], [0.0, 0.0, 4.245], [0.0, 4.015, 4.245], [-10.052, 8.033, 5.697], [-2.004, 8.003, 5.634], [-6.031, 8.065, 5.646], [2.006, 4.016, 5.7], [-1.98, 3.995, 5.726], [-6.002, 6.022, 6.943], [-6.12, 10.036, 7.091], [1.978, 2.014, 7.114], [-1.887, 6.049, 7.103], [-2.04, 1.971, 7.176], [-3.997, 5.865, 8.316], [-8.019, 6.066, 8.348], [0.004, 1.989, 8.577], [-8.102, 9.991, 8.606], [0.02, 6.1, 8.699], [-3.999, 7.994, 9.498], [3.981, 4.011, 10.008], [-0.394, 3.988, 9.975], [-8.036, 7.914, 9.959], [-4.326, 5.442, 10.918], [-2.84, 3.002, 11.005], [-5.838, 7.756, 11.203], [1.728, 4.548, 11.317], [-2.404, 7.477, 11.441], [-9.917, 7.311, 11.533], [-1.527, 4.911, 12.68], [-6.972, 5.982, 12.886], [-8.272, 11.569, 12.904], [-4.577, 3.871, 13.162], [-6.117, 9.304, 13.248], [0.591, 2.321, 13.27], [-2.438, 1.783, 13.769], [-3.88, 6.996, 13.774], [-9.184, 8.433, 13.882], [-0.433, 3.737, 15.24], [-1.113, 6.409, 15.242], [-8.566, 5.708, 15.289], [-3.075, 4.406, 15.276], [-6.546, 7.687, 15.29], [-7.22, 10.395, 15.355], [2.148, 3.039, 15.326], [-5.823, 5.016, 15.322], [0.16, 0.999, 15.416], [-9.198, 8.376, 16.935], [-3.83, 7.053, 16.874], [-2.489, 1.709, 16.88], [-6.971, 6.155, 17.363], [-1.608, 4.86, 17.369], [-8.303, 11.489, 17.444], [-6.077, 9.275, 17.914], [-4.73, 3.945, 17.883], [0.611, 2.614, 17.903], [-3.4, 8.633, 19.466], [-2.066, 3.275, 19.452], [-8.76, 9.947, 19.487], [-8.075, 7.268, 19.485], [-2.733, 5.961, 19.451], [2.616, 4.605, 19.479], [-5.403, 6.621, 19.472], [-0.061, 5.281, 19.44], [-10.758, 7.94, 19.503], [-6.079, 9.293, 21.067], [-4.733, 3.958, 21.019], [0.596, 2.591, 21.036], [-3.831, 7.093, 21.563], [-2.53, 1.707, 21.55], [-9.215, 8.386, 21.598], [-6.963, 6.201, 22.076], [-1.618, 4.845, 22.015], [-8.348, 11.507, 22.073]]}, "structure_relaxed_in_r2scan": {"lattice_angstrom": [[4.015, 4.015, 0.0], [-12.044, 8.029, 0.0], [5.991, -2.382, 38.974]], "species": ["Mo", "Mo", "Mo", "Mo", "Mo", "Mo", "Mo", "Mo", "Mo", "Hf", "Hf", "Hf", "Mo", "Mo", "Mo", "Hf", "Hf", "Hf", "As", "As", "As", "As", "As", "Al", "Hf", "Al", "Al", "Al", "Al", "As", "As", "As", "As", "As", "Ga", "Ga", "Ga", "Ga", "Ga", "As", "As", "As", "As", "As", "Al", "Al", "Al", "Al", "Al", "As", "As", "As", "As", "As", "Ga", "Ga", "Ga", "Ga", "Ga", "As", "As", "As", "As", "As", "Al", "Al", "Al", "Al", "Al", "As", "As", "As", "As", "As", "Ga", "Ga", "Ga", "Ga", "Ga", "As", "As", "As", "As", "As", "Al", "Al", "Al", "Al", "Al", "As", "As", "As", "As", "As", "Ga", "Ga", "Ga", "Ga", "Hf", "Ga", "As", "As", "As", "As", "Hf", "Hf", "Hf", "Mo", "Mo", "As", "Hf", "Hf", "Hf", "Mo", "Mo", "Mo", "Mo", "Mo", "Mo", "Mo", "Mo", "Mo", "Hf", "Hf", "Hf", "Mo", "Mo", "Mo", "Hf", "Hf", "Hf", "Mo", "Mo", "Mo", "Mo", "Mo", "Mo", "Mo", "Mo", "Mo", "Hf", "Hf", "Hf", "Mo", "Mo", "Mo", "Hf", "Hf", "Hf"], "cartesian_positions_angstrom": [[-8.242, 9.978, -15.396], [-4.327, 3.891, -15.357], [-4.983, 6.61, -15.389], [1.109, 2.582, -15.355], [0.369, 5.175, -15.272], [-5.64, 9.258, -15.388], [-10.258, 7.942, -15.308], [-2.959, 8.573, -15.323], [-1.666, 3.19, -15.307], [-7.689, 7.224, -13.916], [-2.398, 5.831, -13.818], [-0.78, 0.644, -13.764], [-0.151, 3.674, -13.238], [-5.567, 5.043, -13.257], [-6.565, 10.504, -13.199], [-9.65, 9.634, -12.928], [-3.353, 2.702, -12.911], [-4.649, 8.117, -12.875], [-7.339, 8.606, -11.589], [1.724, 4.038, -11.51], [-2.283, 7.424, -11.429], [-11.087, 8.172, -11.298], [-1.76, 4.059, -11.213], [-7.114, 6.138, -11.254], [-4.1, 5.419, -11.091], [-6.227, 10.182, -10.065], [-1.951, 1.917, -9.939], [1.964, 2.04, -9.939], [-1.828, 5.916, -9.489], [-8.07, 6.05, -8.856], [0.007, 2.011, -8.473], [-4.075, 5.972, -8.469], [-8.105, 10.074, -8.483], [0.21, 6.042, -8.322], [-4.035, 8.105, -7.244], [-8.029, 7.986, -7.211], [-8.02, 12.037, -7.048], [0.021, 3.976, -7.014], [-4.008, 4.066, -6.964], [-9.998, 8.015, -5.686], [-2.072, 8.04, -5.688], [-6.021, 8.032, -5.74], [2.028, 4.012, -5.629], [-1.984, 4.022, -5.616], [-6.022, 10.037, -4.256], [-2.007, 6.022, -4.256], [-6.022, 6.022, -4.256], [-10.037, 10.037, -4.256], [-2.007, 2.007, -4.256], [-8.029, 6.022, -2.844], [0.0, 6.022, -2.844], [-4.015, 6.022, -2.844], [-8.029, 10.037, -2.844], [0.0, 2.007, -2.844], [-8.029, 8.029, -1.422], [-4.015, 4.015, -1.422], [-4.015, 8.029, -1.422], [0.0, 0.0, -1.422], [0.0, 4.015, -1.422], [-10.037, 8.029, 0.0], [-2.007, 8.029, 0.0], [-6.022, 8.029, 0.0], [2.007, 4.015, 0.0], [-2.007, 4.015, 0.0], [-6.022, 10.037, 1.411], [-2.007, 6.022, 1.411], [-6.022, 6.022, 1.411], [-10.037, 10.037, 1.411], [-2.007, 2.007, 1.411], [-8.029, 6.022, 2.822], [0.0, 6.022, 2.822], [-4.015, 6.022, 2.822], [-8.029, 10.037, 2.822], [0.0, 2.007, 2.822], [-8.029, 8.029, 4.245], [-4.015, 4.015, 4.245], [-4.015, 8.029, 4.245], [0.0, 0.0, 4.245], [0.0, 4.015, 4.245], [-10.053, 8.042, 5.68], [-2.003, 7.986, 5.628], [-6.036, 8.058, 5.634], [2.005, 4.013, 5.683], [-1.982, 3.994, 5.718], [-5.996, 6.011, 6.938], [-6.121, 10.039, 7.072], [1.978, 2.016, 7.115], [-1.902, 6.042, 7.125], [-2.048, 1.958, 7.18], [-4.014, 5.844, 8.316], [-8.022, 6.046, 8.308], [0.002, 1.972, 8.575], [-8.091, 10.014, 8.589], [0.021, 6.074, 8.71], [-4.048, 7.996, 9.49], [4.013, 4.012, 10.034], [-0.397, 3.962, 10.0], [-8.056, 7.904, 9.903], [-4.328, 5.521, 10.96], [-2.845, 3.0, 10.991], [-5.906, 7.789, 11.158], [1.715, 4.566, 11.321], [-2.413, 7.447, 11.419], [-9.838, 7.327, 11.534], [-1.482, 4.938, 12.673], [-6.96, 6.016, 12.889], [-8.253, 11.557, 12.897], [-4.57, 3.875, 13.12], [-6.064, 9.328, 13.246], [0.571, 2.284, 13.2], [-2.387, 1.803, 13.748], [-3.854, 7.017, 13.788], [-9.181, 8.39, 13.908], [-0.431, 3.723, 15.228], [-1.08, 6.426, 15.192], [-8.559, 5.714, 15.275], [-3.054, 4.411, 15.259], [-6.516, 7.68, 15.291], [-7.202, 10.391, 15.345], [2.142, 3.042, 15.296], [-5.786, 5.041, 15.3], [0.172, 0.987, 15.383], [-9.193, 8.388, 16.91], [-3.821, 7.081, 16.842], [-2.489, 1.737, 16.841], [-6.953, 6.168, 17.37], [-1.585, 4.86, 17.347], [-8.315, 11.488, 17.417], [-6.05, 9.281, 17.905], [-4.712, 3.954, 17.846], [0.631, 2.614, 17.873], [-3.393, 8.655, 19.451], [-2.059, 3.283, 19.442], [-8.755, 9.964, 19.484], [-8.089, 7.279, 19.489], [-2.733, 5.992, 19.425], [2.626, 4.62, 19.473], [-5.4, 6.639, 19.475], [-0.067, 5.309, 19.415], [-10.75, 7.946, 19.491], [-6.085, 9.324, 21.075], [-4.743, 3.983, 21.007], [0.596, 2.619, 21.034], [-3.845, 7.102, 21.546], [-2.524, 1.743, 21.517], [-9.217, 8.409, 21.587], [-6.958, 6.205, 22.085], [-1.621, 4.868, 22.002], [-8.336, 11.538, 22.077]]}}, {"contact_face": "(100)", "contact_strains_percent": [6.4, 6.4], "area_angstrom2": 64.5, "formula": "Al16As36Ga16Hf20Mo32", "electron_barrier_eV": 0.64, "hole_barrier_eV": 1.1, "interface_energy_J_per_m2": 0.46, "rough_electron_barriers_at_the_semiconductors_upper_and_lower_faces_from_the_field_in_its_middle_eV": [1.08, 0.2], "k_mesh": [4, 4, 1], "largest_force_eV_per_angstrom": 0.072, "relaxation_settled": true, "thickest_mixed_layer_angstrom": 0.5, "contact_atoms": 52, "contact_atoms_over_3.6_angstrom_from_the_semiconductors": 34, "structure_from_the_learned_potential": {"lattice_angstrom": [[8.029, 0.0, 0.0], [0.0, 8.029, 0.0], [-2.637, 0.356, 38.676]], "species": ["Mo", "Mo", "Mo", "Mo", "Hf", "Hf", "Mo", "Mo", "Mo", "Mo", "Hf", "Hf", "As", "As", "Hf", "Hf", "As", "As", "Al", "Al", "Al", "Al", "As", "As", "As", "As", "Ga", "Ga", "Ga", "Ga", "As", "As", "As", "As", "Al", "Al", "Al", "Al", "As", "As", "As", "As", "Ga", "Ga", "Ga", "Ga", "As", "As", "As", "As", "Al", "Al", "Al", "Al", "As", "As", "As", "As", "Ga", "Ga", "Ga", "Ga", "As", "As", "As", "As", "Al", "Al", "Al", "Al", "As", "As", "As", "As", "Ga", "Ga", "As", "As", "Ga", "Ga", "As", "As", "Hf", "Hf", "Mo", "Mo", "Mo", "Mo", "Hf", "Hf", "Mo", "Mo", "Mo", "Mo", "Hf", "Hf", "Mo", "Mo", "Mo", "Mo", "Hf", "Hf", "Mo", "Mo", "Mo", "Mo", "Hf", "Hf", "Mo", "Mo", "Mo", "Mo", "Hf", "Hf", "Mo", "Mo", "Mo", "Mo", "Hf", "Hf"], "cartesian_positions_angstrom": [[2.166, 7.11, -15.456], [6.181, 3.095, -15.455], [0.144, 1.095, -15.444], [4.159, 5.109, -15.443], [5.104, 0.15, -14.619], [1.09, 4.164, -14.619], [6.189, 5.111, -13.732], [2.176, 1.1, -13.732], [0.13, 7.13, -13.663], [4.144, 3.114, -13.658], [7.178, 2.062, -12.891], [3.162, 6.079, -12.891], [5.969, 7.272, -12.153], [1.955, 3.262, -12.148], [4.094, 1.223, -11.628], [0.085, 5.247, -11.628], [1.44, 8.005, -11.508], [5.466, 3.985, -11.504], [2.268, 6.031, -10.058], [6.273, 2.005, -10.053], [5.813, 6.019, -9.964], [1.799, 2.003, -9.962], [0.018, 5.986, -8.698], [4.03, 1.971, -8.694], [8.02, 2.072, -8.385], [4.008, 6.086, -8.382], [0.006, 7.99, -7.137], [4.02, 3.976, -7.135], [0.002, 4.115, -7.057], [4.017, 0.099, -7.054], [6.045, 0.001, -5.693], [6.009, 4.013, -5.691], [1.994, -0.002, -5.691], [2.029, 4.016, -5.693], [6.022, 6.022, -4.256], [6.022, 2.007, -4.256], [2.007, 6.022, -4.256], [2.007, 2.007, -4.256], [0.0, 6.022, -2.844], [0.0, 2.007, -2.844], [4.015, 6.022, -2.844], [4.015, 2.007, -2.844], [0.0, 0.0, -1.422], [0.0, 4.015, -1.422], [4.015, 0.0, -1.422], [4.015, 4.015, -1.422], [6.022, 0.0, 0.0], [6.022, 4.015, 0.0], [2.007, 0.0, 0.0], [2.007, 4.015, 0.0], [6.022, 6.022, 1.411], [6.022, 2.007, 1.411], [2.007, 6.022, 1.411], [2.007, 2.007, 1.411], [0.0, 6.022, 2.822], [0.0, 2.007, 2.822], [4.015, 6.022, 2.822], [4.015, 2.007, 2.822], [0.0, 0.0, 4.245], [0.0, 4.015, 4.245], [4.015, 0.0, 4.245], [4.015, 4.015, 4.245], [6.002, -0.024, 5.687], [6.046, 4.028, 5.664], [2.031, 0.012, 5.664], [1.987, 3.991, 5.687], [5.968, 2.021, 7.046], [1.952, 6.035, 7.049], [2.078, 1.985, 7.136], [6.094, 6.0, 7.137], [3.964, 5.794, 8.436], [7.978, 1.778, 8.436], [4.078, 2.326, 8.588], [0.063, 6.34, 8.593], [4.086, 0.032, 9.197], [0.065, 4.045, 9.201], [6.12, 4.083, 10.672], [2.114, 0.078, 10.676], [7.554, 1.41, 10.903], [3.542, 5.425, 10.904], [5.716, 7.668, 11.151], [1.7, 3.656, 11.151], [4.386, 2.34, 11.702], [0.38, 6.364, 11.711], [5.495, 5.49, 12.685], [1.477, 1.479, 12.687], [7.522, 3.424, 12.717], [3.509, 7.436, 12.721], [6.579, 0.524, 13.599], [2.564, 4.538, 13.599], [5.502, 3.442, 14.403], [1.488, 7.459, 14.404], [7.53, 5.487, 14.414], [3.515, 1.472, 14.414], [0.523, 2.497, 15.322], [4.538, 6.51, 15.322], [3.525, 3.476, 16.174], [7.54, 7.491, 16.174], [1.506, 5.486, 16.18], [5.521, 1.471, 16.179], [2.516, 0.472, 17.068], [6.53, 4.487, 17.068], [1.513, 3.485, 17.95], [5.528, 7.499, 17.95], [3.516, 5.487, 17.951], [7.53, 1.473, 17.951], [4.52, 2.476, 18.823], [0.505, 6.491, 18.823], [7.53, 3.484, 19.698], [3.516, 7.498, 19.698], [5.528, 5.484, 19.695], [1.513, 1.47, 19.695], [6.527, 0.471, 20.585], [2.513, 4.485, 20.585], [5.523, 3.475, 21.464], [1.508, 7.49, 21.464], [7.531, 5.493, 21.474], [3.516, 1.479, 21.474], [0.5, 2.49, 22.32], [4.514, 6.504, 22.32]]}, "structure_relaxed_in_r2scan": {"lattice_angstrom": [[8.029, 0.0, 0.0], [0.0, 8.029, 0.0], [-2.633, 0.399, 38.667]], "species": ["Mo", "Mo", "Mo", "Mo", "Hf", "Hf", "Mo", "Mo", "Mo", "Mo", "Hf", "Hf", "As", "As", "Hf", "Hf", "As", "As", "Al", "Al", "Al", "Al", "As", "As", "As", "As", "Ga", "Ga", "Ga", "Ga", "As", "As", "As", "As", "Al", "Al", "Al", "Al", "As", "As", "As", "As", "Ga", "Ga", "Ga", "Ga", "As", "As", "As", "As", "Al", "Al", "Al", "Al", "As", "As", "As", "As", "Ga", "Ga", "Ga", "Ga", "As", "As", "As", "As", "Al", "Al", "Al", "Al", "As", "As", "As", "As", "Ga", "Ga", "As", "As", "Ga", "Ga", "As", "As", "Hf", "Hf", "Mo", "Mo", "Mo", "Mo", "Hf", "Hf", "Mo", "Mo", "Mo", "Mo", "Hf", "Hf", "Mo", "Mo", "Mo", "Mo", "Hf", "Hf", "Mo", "Mo", "Mo", "Mo", "Hf", "Hf", "Mo", "Mo", "Mo", "Mo", "Hf", "Hf", "Mo", "Mo", "Mo", "Mo", "Hf", "Hf"], "cartesian_positions_angstrom": [[2.154, 7.102, -15.469], [6.168, 3.087, -15.47], [0.137, 1.091, -15.447], [4.152, 5.106, -15.447], [5.102, 0.156, -14.651], [1.086, 4.169, -14.652], [6.14, 5.114, -13.74], [2.128, 1.1, -13.739], [0.109, 7.144, -13.648], [4.123, 3.128, -13.647], [7.135, 2.114, -12.892], [3.119, 6.131, -12.892], [5.924, 7.271, -12.154], [1.908, 3.257, -12.154], [4.103, 1.231, -11.659], [0.086, 5.248, -11.66], [1.45, 7.99, -11.477], [5.465, 3.974, -11.478], [2.244, 5.989, -10.035], [6.262, 1.975, -10.035], [5.854, 5.986, -9.977], [1.838, 1.973, -9.977], [0.035, 5.996, -8.669], [4.05, 1.981, -8.671], [8.04, 2.066, -8.408], [4.025, 6.08, -8.411], [0.012, 7.992, -7.14], [4.027, 3.978, -7.14], [0.006, 4.102, -7.064], [4.021, 0.088, -7.065], [6.045, -0.0, -5.684], [6.013, 4.014, -5.681], [1.999, -0.0, -5.681], [2.03, 4.015, -5.683], [6.022, 6.022, -4.256], [6.022, 2.007, -4.256], [2.007, 6.022, -4.256], [2.007, 2.007, -4.256], [0.0, 6.022, -2.844], [0.0, 2.007, -2.844], [4.015, 6.022, -2.844], [4.015, 2.007, -2.844], [0.0, 0.0, -1.422], [0.0, 4.015, -1.422], [4.015, 0.0, -1.422], [4.015, 4.015, -1.422], [6.022, 0.0, 0.0], [6.022, 4.015, 0.0], [2.007, 0.0, 0.0], [2.007, 4.015, 0.0], [6.022, 6.022, 1.411], [6.022, 2.007, 1.411], [2.007, 6.022, 1.411], [2.007, 2.007, 1.411], [0.0, 6.022, 2.822], [0.0, 2.007, 2.822], [4.015, 6.022, 2.822], [4.015, 2.007, 2.822], [0.0, 0.0, 4.245], [0.0, 4.015, 4.245], [4.015, 0.0, 4.245], [4.015, 4.015, 4.245], [6.002, -0.031, 5.675], [6.04, 4.025, 5.646], [2.025, 0.009, 5.646], [1.987, 3.984, 5.675], [5.974, 2.018, 7.054], [1.957, 6.031, 7.056], [2.07, 1.971, 7.144], [6.086, 5.987, 7.145], [3.967, 5.777, 8.444], [7.982, 1.762, 8.444], [4.069, 2.321, 8.576], [0.055, 6.335, 8.58], [4.098, 0.028, 9.189], [0.077, 4.042, 9.194], [6.116, 4.039, 10.657], [2.111, 0.035, 10.659], [7.524, 1.399, 10.938], [3.511, 5.413, 10.938], [5.708, 7.681, 11.157], [1.692, 3.669, 11.157], [4.395, 2.339, 11.767], [0.392, 6.366, 11.778], [5.498, 5.484, 12.676], [1.48, 1.472, 12.678], [7.517, 3.422, 12.716], [3.505, 7.434, 12.72], [6.571, 0.524, 13.654], [2.558, 4.538, 13.654], [5.5, 3.453, 14.431], [1.487, 7.47, 14.433], [7.526, 5.485, 14.43], [3.511, 1.47, 14.431], [0.528, 2.5, 15.312], [4.545, 6.513, 15.312], [3.515, 3.481, 16.195], [7.53, 7.495, 16.195], [1.505, 5.481, 16.192], [5.52, 1.467, 16.192], [2.518, 0.482, 17.083], [6.532, 4.497, 17.082], [1.518, 3.49, 17.951], [5.533, 7.504, 17.951], [3.527, 5.49, 17.946], [7.541, 1.475, 17.946], [4.524, 2.486, 18.818], [0.51, 6.5, 18.818], [7.532, 3.496, 19.69], [3.518, 7.511, 19.691], [5.532, 5.498, 19.695], [1.516, 1.483, 19.695], [6.53, 0.488, 20.563], [2.515, 4.503, 20.562], [5.536, 3.499, 21.454], [1.521, 7.514, 21.454], [7.537, 5.506, 21.463], [3.521, 1.491, 21.463], [0.493, 2.524, 22.315], [4.507, 6.538, 22.315]]}}], "notes_on_the_results": {"notes": ["in cells 1, 2 and 3 the two interfaces together are rich in the semiconductor's anions, as the search could choose among a face's endings and add atoms; a real contact with fewer to draw on could have another barrier", "in 2 of its 3 cells the two crystals have mixed, so the interface isn't abrupt: the barrier there is that of the mixed layer found, and not of the contact's own crystal and face, and the interface energy includes the heat of that reaction, as far as this thin cell and short search let it go", "the search could add or remove atoms at the chemical potentials given, as if from a reservoir, and the interface energy includes what that gained; had the two crystals been their only source, with pure elements left over or the alloy's proportions shifted, the same cells would give 0.84 J/m², or less if those elements reacted in turn", "along (001) this ordered alloy is a stack of pure planes, and the search tried only three of each face's four endings, so which parent compound's layer meets the contact, and a surplus of up to a plane, may come from that limit or from only a slight preference"]}, "run_times": ["structure search with the learned potential PET-MAD, 3 runs (86 to 149 atoms): 312 to 483 s each on 16 vCPUs (AMD EPYC, Intel Xeon).", "r²SCAN relaxation in our DFT code, 3 runs (86 to 149 atoms): 145 to 391 s each on 16 vCPUs (AMD EPYC).", "r²SCAN single point in our DFT code (86 atoms): 1,048 s on 16 vCPUs (Intel Xeon).", "r²SCAN single point in our DFT code, 2 runs (120 to 149 atoms): 168 to 359 s each on 16 vCPUs (AMD EPYC, Intel Xeon)."]}